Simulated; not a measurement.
{"material": "Sm on AlGaN₂(0001)", "family": "contacts to nitride semiconductors", "design": {"semiconductor": "AlGaN2", "face": "(0001)", "contact": "Sm"}, "name": "Sm on AlGaN₂(0001)", "semiconductor": "AlGaN2", "semiconductor_face": "(0001)", "contact": "Sm", "contact_structure": "double hcp", "contact_space_group": "P6_3/mmc", "spin": "none, so any magnetic order is left out", "terminating_element": null, "segregated_element": null, "method": "Periodic cells of alternating semiconductor and contact, each with two interfaces and its own orientation of the contact, which takes the strain. The learned potential PET-MAD chose each cell's endings and arrangement. Our DFT code then relaxed all but the semiconductor's middle in r²SCAN (PAW, 480 eV). A barrier joins r²SCAN's Fermi level to the bulk's HSE06 band edges through the electrostatic potential in that middle, with spin–orbit coupling in the valence edge. It is the named face's, and the interface energy is the mean of that face's and the opposite one's. The interface energy is against the bulk semiconductor and the strained contact, whose strain energy is the learned potential's, at the chemical potentials given, which are in the middle of any range that is left free, and against the pure element for any added atoms. That with no reservoir has each cell at the potentials that favour it least, of those that the two crystals allow with the difference between the two mixed elements held as given. A relaxation has settled once its forces are under 0.12 eV/Å and the next step promises under 0.03 eV, or once they are under 0.35 eV/Å and two steps have gained under 0.03 eV.", "check_against_measurements": {"summary": "This method failed its comparison with measurements on such contacts. Against published electron barriers of 13 contacts on GaN and AlN, it was 1.16 eV off (root mean square), though studies of n-type and p-type layers differ by more than that among themselves. Within one study, the difference between two contacts was 1.00 eV off, which is worse than the 0.42 eV of predicting none. AlGaN₂, BN, most compounds and interface energies are unchecked. That comparison came before the search was made to favour stoichiometric faces, and a rerun of most of its cases was still worse than predicting none. The calculated gaps of GaN and AlN are 3.15 and 5.61 eV, against a measured 3.43 (Liu et al., MRS Proceedings) and 6.02 (Physical Review B 82, 075208, 2010). So these values are this method's, and aren't known to be a real contact's.", "properties": {}}, "known_limit": "Where our DFT code holds a lanthanide's 4f shell in the core, it uses pslibrary's PAW files with an added f projector. That projector was set by agreement with VASP, so a repeat in VASP isn't wholly independent.", "notes": ["across this face the ordered alloy is a stack of pure planes, and each face is tried with only three of its four endings, so which parent compound's layer the contact meets, and a surplus of up to a plane, needn't be a preference", "on this polar face the barrier is rough, as the potential's slope in the semiconductor's middle is followed in a straight line to the face", "the 4f electrons of Sm are held in the core, as for a trivalent atom", "every interface is clean and at 0 K; the search lets the outer 3 to 4 Å of each crystal mix, which for a reactive metal can take up most or all of the contact, as that may be only 11 Å thick", "the search is short and can miss the lowest arrangement, and the barriers have no image lowering or band bending", "the k-mesh is shifted to leave out the zone's centre, so states at a band's very edge aren't sampled; a negative barrier means that the Fermi level lies in the band, and its size is rough", "VASP supplied the band edges' small steps from the k-mesh to the true extrema, and the spin–orbit shift", "the learned potential was given Y in place of Sm", "the two mixed elements' chemical potentials differ as the energies of formation of AlN and GaN do, or as nearly as the contact allows", "in choosing the cells, any more or less N than a stoichiometric face has was priced at whichever end of the semiconductor's range of chemical potentials favours it least", "AlGaN₂ is an ordered crystal, which stands for the alloy with equal parts", "the search could add or remove outer atoms, so the element that meets the contact needn't be the one that usually ends this face"], "caution": "Some of these results are doubtful; see the notes after them.", "electron_barrier_eV": 0.31, "hole_barrier_eV": 3.88, "hse06_band_gap_eV": 4.18, "interface_energy_J_per_m2": -0.87, "interface_energy_with_no_reservoir_J_per_m2": -0.57, "values_are": "means over the cells", "cells_without_a_result": 0, "barrier_standard_error_eV": 0.27, "barrier_standard_error_is": "from the 0.27 eV by which such a contact's cells usually scatter", "chemical_potentials_against_the_elements_eV": {"Al": -2.6, "Ga": -0.65, "N": -0.65, "Sm": 0.0}, "cells": [{"contact_face": "(0001)", "contact_strains_percent": [-0.5, -0.5], "area_angstrom2": 34.3, "formula": "Al16Ga18N36Sm21", "electron_barrier_eV": 0.31, "hole_barrier_eV": 3.88, "interface_energy_J_per_m2": -0.87, "rough_electron_barrier_at_the_opposite_face_eV": 1.41, "k_mesh": [6, 6, 1], "largest_force_eV_per_angstrom": 0.096, "relaxation_settled": true, "thickest_mixed_layer_angstrom": 5.2, "contact_atoms": 21, "contact_atoms_over_3.6_angstrom_from_the_semiconductors": 3, "structure_from_the_learned_potential": {"lattice_angstrom": [[6.291, 0.0, 0.0], [-3.145, 5.448, 0.0], [1.513, -2.217, 41.704]], "species": ["Ga", "Sm", "Sm", "Sm", "N", "Sm", "Sm", "Sm", "N", "N", "N", "N", "Ga", "Ga", "Ga", "Ga", "N", "N", "N", "N", "Al", "Al", "Al", "Al", "N", "N", "N", "N", "Ga", "Ga", "Ga", "Ga", "N", "N", "N", "N", "Al", "Al", "Al", "Al", "N", "N", "N", "N", "Ga", "Ga", "Ga", "Ga", "N", "N", "N", "N", "Al", "Al", "Al", "Al", "N", "N", "N", "N", "Ga", "Ga", "Ga", "Ga", "Al", "N", "Al", "N", "N", "N", "Al", "Al", "Sm", "N", "N", "Sm", "Sm", "N", "Sm", "Sm", "Sm", "Ga", "Sm", "Sm", "Sm", "Sm", "Sm", "Sm", "Sm", "Sm", "Sm"], "cartesian_positions_angstrom": [[0.015, 5.464, -16.013], [1.817, 2.296, -15.354], [2.66, 5.485, -15.345], [-1.291, 3.16, -15.363], [0.004, 1.836, -13.739], [0.87, 3.633, -12.523], [-2.019, 5.645, -12.51], [4.307, 1.694, -12.528], [-0.001, 5.446, -10.766], [0.004, 0.012, -10.56], [4.723, 2.711, -10.558], [1.557, 2.721, -10.57], [1.591, 4.578, -9.841], [3.1, 1.812, -9.843], [-0.002, 1.818, -9.819], [-1.55, 4.503, -9.843], [1.567, 4.547, -7.919], [3.141, 1.807, -7.919], [-1.564, 4.541, -7.92], [-0.0, 1.816, -7.898], [1.569, 2.726, -7.307], [4.717, 2.72, -7.308], [3.145, -0.0, -7.297], [3.149, 5.45, -7.308], [-0.001, -0.001, -5.441], [-1.577, 2.725, -5.441], [3.144, 0.001, -5.433], [1.572, 2.726, -5.44], [1.573, 4.541, -4.748], [3.144, 1.818, -4.748], [-1.574, 4.54, -4.748], [-0.001, 1.817, -4.752], [1.573, 4.54, -2.798], [3.145, 1.816, -2.798], [-1.573, 4.54, -2.798], [0.0, 1.816, -2.798], [0.0, 0.0, -2.226], [-1.573, 2.724, -2.226], [3.145, 0.0, -2.226], [1.573, 2.724, -2.226], [0.0, 0.0, -0.334], [-1.573, 2.724, -0.334], [3.145, 0.0, -0.334], [1.573, 2.724, -0.334], [1.573, 4.54, 0.334], [3.145, 1.816, 0.334], [-1.573, 4.54, 0.334], [0.0, 1.816, 0.334], [1.573, 4.54, 2.3], [3.145, 1.816, 2.3], [-1.573, 4.54, 2.3], [0.0, 1.816, 2.3], [0.0, 0.0, 2.872], [-1.573, 2.724, 2.872], [3.145, 0.0, 2.872], [1.573, 2.724, 2.872], [-0.003, -0.012, 4.76], [-1.557, 2.757, 4.771], [3.118, 0.004, 4.793], [1.578, 2.704, 4.963], [1.566, 4.599, 5.361], [3.24, 1.802, 5.384], [-1.605, 4.549, 5.464], [-0.078, 1.762, 5.412], [1.585, 2.687, 7.236], [1.521, 4.53, 7.391], [3.121, 0.031, 7.8], [-1.617, 4.602, 7.44], [-0.01, 1.777, 7.404], [3.229, 1.869, 7.516], [3.066, 5.441, 8.136], [-1.422, 2.838, 8.172], [1.463, 3.264, 10.235], [2.69, 5.219, 9.936], [-0.843, 3.173, 9.917], [-1.708, 4.942, 11.148], [4.754, 1.404, 11.168], [2.481, 1.515, 11.186], [2.095, 2.17, 13.341], [-1.124, 3.09, 14.598], [2.915, 5.422, 14.602], [3.22, 0.235, 15.126], [4.659, 1.373, 17.557], [1.527, 3.177, 17.022], [-1.62, 5.009, 17.557], [0.503, 1.458, 20.384], [3.577, 3.233, 20.39], [0.49, 5.02, 20.401], [2.552, 5.024, 23.328], [2.554, 1.466, 23.332], [-0.535, 3.238, 23.336]]}, "structure_relaxed_in_r2scan": {"lattice_angstrom": [[6.291, 0.0, 0.0], [-3.145, 5.448, 0.0], [1.445, -2.168, 42.361]], "species": ["Ga", "Sm", "Sm", "Sm", "N", "Sm", "Sm", "Sm", "N", "N", "N", "N", "Ga", "Ga", "Ga", "Ga", "N", "N", "N", "N", "Al", "Al", "Al", "Al", "N", "N", "N", "N", "Ga", "Ga", "Ga", "Ga", "N", "N", "N", "N", "Al", "Al", "Al", "Al", "N", "N", "N", "N", "Ga", "Ga", "Ga", "Ga", "N", "N", "N", "N", "Al", "Al", "Al", "Al", "N", "N", "N", "N", "Ga", "Ga", "Ga", "Ga", "Al", "N", "Al", "N", "N", "N", "Al", "Al", "Sm", "N", "N", "Sm", "Sm", "N", "Sm", "Sm", "Sm", "Ga", "Sm", "Sm", "Sm", "Sm", "Sm", "Sm", "Sm", "Sm", "Sm"], "cartesian_positions_angstrom": [[0.014, 5.466, -16.252], [1.806, 2.344, -15.571], [2.702, 5.474, -15.561], [-1.321, 3.124, -15.596], [0.012, 1.835, -13.955], [0.855, 3.622, -12.63], [-2.02, 5.656, -12.62], [4.328, 1.694, -12.638], [-0.001, 5.448, -10.678], [0.01, 0.013, -10.508], [4.722, 2.711, -10.504], [1.557, 2.727, -10.513], [1.585, 4.57, -9.848], [3.114, 1.812, -9.849], [-0.0, 1.818, -9.826], [-1.554, 4.516, -9.846], [1.569, 4.547, -7.882], [3.14, 1.81, -7.882], [-1.566, 4.54, -7.881], [-0.0, 1.817, -7.855], [1.569, 2.727, -7.319], [4.717, 2.72, -7.32], [3.145, 0.001, -7.31], [3.149, 5.451, -7.319], [0.001, -0.002, -5.419], [-1.576, 2.724, -5.419], [3.145, 0.0, -5.415], [1.574, 2.727, -5.419], [1.574, 4.541, -4.763], [3.144, 1.817, -4.763], [-1.573, 4.539, -4.763], [-0.0, 1.816, -4.768], [1.573, 4.54, -2.798], [3.145, 1.816, -2.798], [-1.573, 4.54, -2.798], [0.0, 1.816, -2.798], [0.0, 0.0, -2.226], [-1.573, 2.724, -2.226], [3.145, 0.0, -2.226], [1.573, 2.724, -2.226], [0.0, 0.0, -0.334], [-1.573, 2.724, -0.334], [3.145, 0.0, -0.334], [1.573, 2.724, -0.334], [1.573, 4.54, 0.334], [3.145, 1.816, 0.334], [-1.573, 4.54, 0.334], [0.0, 1.816, 0.334], [1.573, 4.54, 2.3], [3.145, 1.816, 2.3], [-1.573, 4.54, 2.3], [0.0, 1.816, 2.3], [0.0, 0.0, 2.872], [-1.573, 2.724, 2.872], [3.145, 0.0, 2.872], [1.573, 2.724, 2.872], [-0.006, -0.02, 4.747], [-1.552, 2.753, 4.744], [3.128, 0.001, 4.753], [1.58, 2.708, 4.847], [1.553, 4.586, 5.412], [3.232, 1.796, 5.41], [-1.582, 4.553, 5.493], [-0.052, 1.77, 5.403], [1.598, 2.676, 7.35], [1.508, 4.523, 7.378], [3.107, 0.051, 8.136], [-1.595, 4.589, 7.416], [-0.006, 1.767, 7.363], [3.243, 1.848, 7.388], [3.084, 5.41, 8.104], [-1.469, 2.806, 8.112], [1.335, 3.295, 10.244], [2.778, 5.213, 9.911], [-1.036, 2.985, 9.898], [-1.656, 4.959, 11.084], [4.55, 1.275, 11.12], [2.249, 1.733, 11.556], [1.928, 2.368, 13.624], [-1.197, 3.223, 14.863], [2.774, 5.509, 14.869], [3.087, 0.399, 15.458], [4.598, 1.478, 17.863], [1.46, 3.25, 17.311], [-1.726, 5.093, 17.875], [0.381, 1.557, 20.674], [3.477, 3.32, 20.688], [0.382, 5.129, 20.673], [2.455, 5.119, 23.592], [2.471, 1.528, 23.602], [-0.634, 3.316, 23.62]]}}], "notes_on_the_results": {"notes": ["in its cell the two crystals have mixed, so the interface isn't abrupt: the barrier there is that of the mixed layer found, and not of the contact's own crystal and face, and the interface energy includes the heat of that reaction, as far as this thin cell and short search let it go", "the search could add or remove atoms at the chemical potentials given, as if from a reservoir, and the interface energy includes what that gained; had the two crystals been their only source, with pure elements left over or the alloy's proportions shifted, the same cells would give −0.57 J/m², or less if those elements reacted in turn"]}, "run_times": ["structure search with the learned potential PET-MAD (91 atoms): 651 s on 16 vCPUs (AMD EPYC).", "r²SCAN relaxation in our DFT code (91 atoms): 216 s on 16 vCPUs (AMD EPYC).", "r²SCAN single point in our DFT code (91 atoms): 347 s on 16 vCPUs (AMD EPYC)."]}